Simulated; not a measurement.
{"film": "amorphous Ga–Zn oxide (Ga:Zn = 1:5)", "defect": "two H in an oxygen vacancy", "method": "Plane-wave PAW DFT in VASP 6.6.1, with the potentials In_d, Ga_d_GW, Zn, O and H, at 450 eV, in a periodic amorphous cell of about 72 metal atoms, made self-consistent at the one k-point (¼, ¼, ¼). Each run begins with a rough one in PBEsol, which in a charged cell gives a BRMIX warning, as it starts from neutral atoms. Every run is a single point at a structure that r²SCAN relaxed in our DFT code, in a cell that a learned potential had quenched. A defect's structure is a minimum from a search about one site. It needn't be the lowest there, nor its charge the stable one. The cell has one defect for about 100 O, and a uniform background cancels any charge. Its O are matched to the perfect film's by the least movement, which also names any vacant site, and a distance from the defect is from the nearest of that site and its H. r²SCAN and LAK are meta-GGAs, and HSE06 is a screened hybrid. A quadrupole coupling, as NMR sees it, is C_Q = eQV_zz/h, where V_zz is the largest principal value in size of the electric field gradient at the nucleus, with the atoms at rest and no spin. η is that tensor's asymmetry, from 0 to 1, and near 1 the sign of C_Q means little. Q is 2.85783 for ²H, −25.58 for ¹⁷O, 772 for ¹¹⁵In, 107 for ⁷¹Ga and 122 for ⁶⁷Zn, in mb (Pyykkö, Mol. Phys. 116, 1328, 2018), the last good to 8%. The cores are frozen, so their polarisation is left out. The atoms described are any H, any hydroxyl's O, the nearest metal to any H on metal and, where electrons are trapped, the nearby metal or pair of metals whose spheres gain most s electrons in r²SCAN. Beside an H, those must also match the metals that hold the electrons in our DFT code. If that leaves no O or no metal, the most changed one is added, which is that within 4 Å whose 1s level the defect moves most, up or down. In, Ga and Zn count as bonded to O within 2.65, 2.35 and 2.5 Å, and to H within 2.45, 2.2 and 2.25, and H to O within 1.3.", "film's_making": "The film is modelled by 7 cubic, periodic and stoichiometric cells of 150 atoms, with no surface and no hydrogen of their own. A learned potential cooled each from a melt, at 30 K/ps from 1,900 to 700 K, at no pressure. Most compositions were cooled more slowly, but those like this one then tend to crystallise. 1 more of this film's cells was dropped for beginning to crystallise. r²SCAN relaxed the cells to zero pressure, though a cube keeps a shear stress of about 1 GPa, and aged them: it put a vacancy (neutral, and +2) or a proton at each O, or a hydride beside each metal atom, relaxed, undid that and relaxed again, and kept any form that was over 0.04 eV lower with no O–O or metal–metal bond. A wider search can still find lower ones. A sputtered or ALD film isn't made so, and its structure may differ.", "known_errors": "Against PySCF's r²SCAN with all electrons in 11 small molecules, the gradients at In, Ga and Zn were on average 10 to 12% too small with the usual potentials, and 2 to 4% with semicore ones, which free the next s and p shells. With either they were about 4% too small at O, and 3% too large at H. In four cells of amorphous InGaZnO₄, semicore potentials raised In's by 10%, Ga's by 9% and Zn's by 4%. No value here is corrected for that. In five defects' cells with the usual potentials, a cutoff of 600 eV or four k-points moved an element's in r²SCAN by under 1% on average. No larger cell was tried, and no second code has repeated a film.", "lab_check": "Against seven measured couplings of Zn, Ga and O in crystalline oxides and hydroxides, r²SCAN's median miss was 20%, which misses our bar of 15%, LAK's 20% and HSE06's 18%. r²SCAN's were 20 to 26% too small at three Ga, 43% at the one Zn, and up to 17% too large at three O. With semicore potentials, which we tried afterwards, its median miss was 18%. We found none at In or H, or in a film.", "series": "Quadrupole couplings: pairs of H in oxygen vacancies in amorphous Ga–Zn oxide (Ga:Zn = 1:5)", "cell": {"name": "cell 7, site 147", "atoms_with_no_defect": "Ga12 Zn60 O78", "side_Å": 12.29, "film's_density_g/cm³": 5.27}, "charge": "+2", "hydrogen_is": "one H on metal and a hydroxyl", "metals_about_the_vacant_site_in_the_perfect_film": "Zn4", "atoms_within_4_Å_of_the_defect_or_described_below,_by_their_numbers_in_this_cell,_xyz_in_Å": "the vacant site: -0.08 0.01 0.39; H 149: 0.00 0.00 0.00; H 150: -0.98 -1.34 -3.34; O 147: -0.56 -0.64 -2.78; O 92: -1.79 -2.62 -4.13; Zn 61: -0.16 1.51 -0.84; Zn 35: 0.43 -1.32 -1.05; Zn 22: -0.73 -3.58 -2.80; Zn 68: 1.74 -0.48 1.92; Zn 30: 0.09 -2.39 -5.30; Ga 9: 0.68 0.49 -3.67; Zn 34: -2.83 0.18 -2.42; Zn 46: -2.30 -0.02 1.90; Ga 8: -3.56 -2.31 -3.46; O 126: 1.00 -3.24 -3.73; O 88: -3.35 -0.21 -4.26; O 142: 0.42 -1.36 2.91; O 106: -3.40 -1.62 -1.69; O 112: -0.54 -3.00 -0.93; O 73: 1.20 1.48 -2.26; O 145: -0.90 -0.94 5.99; Zn 58: -2.00 0.56 -5.46; O 102: 2.28 -1.43 -1.52; O 128: -2.32 -1.87 1.44; O 101: -1.95 1.76 -1.74; O 109: 2.32 1.36 1.94; O 115: 1.81 -0.55 -4.70; O 110: -0.48 1.56 -4.64; O 135: -0.10 3.26 -0.02; O 93: -1.60 0.93 3.34; Zn 64: -0.82 -2.80 2.32; Zn 17: 2.45 -2.03 -3.38; Zn 38: -2.38 -2.65 -0.36; Zn 71: 1.54 3.20 1.16; O 85: 3.52 -1.00 1.23; O 79: -3.89 0.48 0.92; Zn 60: -2.72 -4.45 -4.96; Zn 47: -0.27 -0.15 4.30; Zn 49: -0.76 2.65 3.32", "nuclei": [{"nucleus": "²H of atom 149", "is": "an H on metal", "neighbours_(and_how_many_O_each_metal_has)": "Zn at 1.73 Å (3 O), Zn at 1.74 Å (3 O); nearest O at 2.90 and 2.95 Å", "C_Q_MHz": {"r²SCAN": 0.039, "LAK": 0.04, "HSE06": 0.041}, "η": {"r²SCAN": 0.76, "LAK": 0.77, "HSE06": 0.76}}, {"nucleus": "²H of atom 150", "is": "a hydroxyl's H", "neighbours_(and_how_many_O_each_metal_has)": "nearest O at 0.995 and 1.71 Å; its O has Ga at 1.89 Å (4 O), Zn at 2.10 Å (3 O), Zn at 2.44 Å (5 O)", "C_Q_MHz": {"r²SCAN": 0.201, "LAK": 0.199, "HSE06": 0.202}, "η": {"r²SCAN": 0.04, "LAK": 0.04, "HSE06": 0.04}}, {"nucleus": "¹⁷O of atom 147", "is": "a hydroxyl's O", "neighbours_(and_how_many_O_each_metal_has)": "Ga at 1.89 Å (4 O), Zn at 2.10 Å (3 O), Zn at 2.44 Å (5 O); H at 0.995 Å", "from_the_defect_Å": 1.0, "in_the_perfect_film": "Ga at 1.84 Å (4 O), Zn at 1.98 Å (4 O), Zn at 2.00 Å (4 O)", "moved_from_there_Å": 0.15, "in_the_perfect_film_in_r²SCAN": {"C_Q_MHz": 3.46, "η": 0.75}, "C_Q_MHz": {"r²SCAN": -5.01, "LAK": -5.25, "HSE06": -5.09}, "η": {"r²SCAN": 0.67, "LAK": 0.62, "HSE06": 0.68}}, {"nucleus": "⁶⁷Zn of atom 61", "is": "the nearest metal to an H on metal", "neighbours": "O at 1.94, 1.96 and 2.02 Å; H at 1.73 Å; nearest metal Zn at 2.89 Å", "from_the_defect_Å": 1.73, "in_the_perfect_film": "O at 1.95, 1.96, 1.96 and 2.03 Å; nearest metal Zn at 2.97 Å", "moved_from_there_Å": 0.11, "in_the_perfect_film_in_r²SCAN": {"C_Q_MHz": 11.4, "η": 0.66}, "C_Q_MHz": {"r²SCAN": -10.9, "LAK": -11.1, "HSE06": -11.5}, "η": {"r²SCAN": 0.59, "LAK": 0.58, "HSE06": 0.57}}], "other_atoms_within_4_Å": {"columns": "the atom (and its neighbours), its distance from the defect in Å, C_Q in MHz in the perfect film in r²SCAN, the same here in r²SCAN, LAK and HSE06, and η here in r²SCAN", "rows": ["O 92 (GaZn3) 1.71 -4.05 -3.37 -3.27 -3.49 0.46", "Zn 35 (3 O and 1 H, was 4 O) 1.74 10.0 21.8 22.3 22.5 0.64", "Zn 22 (4 O) 2.31 -15.9 15.1 15.3 15.4 0.53", "Zn 68 (3 O, was 4 O) 2.43 21.4 45.6 46.4 46.4 0.61", "Zn 30 (4 O) 2.47 27.1 28.4 29.3 28.9 0.61", "Ga 9 (4 O) 2.49 9.4 14.4 14.6 15.1 0.92", "Zn 34 (5 O, was 4 O) 2.56 16.4 -23.7 -24.1 -24.8 0.72", "Zn 46 (3 O, was 4 O) 2.68 19.4 49.8 50.7 50.6 0.44", "Ga 8 (5 O) 2.75 -14.9 14.8 14.9 15.3 0.88", "O 126 (Zn4) 2.77 4.07 4.26 4.08 4.36 0.42", "O 88 (Ga2Zn2) 2.78 -3.49 -2.71 -2.60 -2.84 0.77", "O 142 (Zn4) 2.91 2.11 -2.39 -2.33 -2.43 0.94", "O 106 (GaZn3) 2.94 -2.52 -2.39 -2.28 -2.53 0.51", "O 112 (Zn4) 2.95 1.14 -1.69 1.66 -1.73 0.97", "O 73 (GaZn2) 2.95 5.26 5.64 5.34 5.78 0.35", "O 145 (Zn4) 2.99 -1.85 -1.95 -1.90 -1.99 0.32", "Zn 58 (4 O) 3.02 14.4 17.4 17.8 17.7 0.37", "O 102 (GaZn2) 3.09 5.00 5.34 4.91 5.53 0.52", "O 128 (Zn4) 3.11 1.06 1.38 1.35 -1.46 0.99", "O 101 (Zn4) 3.15 -2.59 -2.57 -2.44 -2.65 0.79", "O 109 (Zn4) 3.16 1.75 2.02 1.97 2.06 0.23", "O 115 (Ga2Zn) 3.20 4.70 4.42 4.10 4.61 0.68", "O 110 (GaZn3) 3.23 1.43 1.58 1.54 1.65 0.70", "O 135 (Zn4) 3.26 -1.64 -2.02 -1.95 -2.08 0.72", "O 93 (Zn4) 3.44 -1.27 -2.56 -2.43 -2.66 0.39", "Zn 64 (4 O) 3.49 13.2 12.9 13.2 13.2 0.90", "Zn 17 (4 O) 3.50 -12.6 -13.9 -14.1 -14.4 0.91", "Zn 38 (4 O) 3.54 8.8 7.5 7.6 7.7 0.09", "Zn 71 (4 O) 3.66 25.7 26.0 26.5 -26.9 0.97", "O 85 (GaZn3) 3.84 2.45 2.46 2.30 2.57 0.77", "O 79 (Zn4) 3.87 -4.41 -2.76 -2.74 -2.76 0.88", "Zn 60 (4 O) 3.91 23.4 33.0 33.6 33.8 0.68", "Zn 47 (4 O) 3.91 -9.4 -7.9 -8.1 -8.1 0.48", "Zn 49 (4 O) 4.00 -22.0 -21.1 -21.4 -22.2 0.72"]}, "run_times": ["r²SCAN ground state, with core levels and field gradients, in VASP, 2 runs (150 to 151 atoms): 435 to 501 s each on 16 vCPUs (AMD EPYC, Intel Xeon).", "LAK ground state, with core levels and field gradients, in VASP (151 atoms): 471 s on 16 vCPUs (AMD EPYC).", "HSE06 ground state, with core levels and field gradients, in VASP (151 atoms): 2,256 s on 16 vCPUs (AMD EPYC)."]}